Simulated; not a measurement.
{"series": "Br on C's site in different crystals, at a charge of +1, as a scatterer of heat", "what_changes": "the host, in order of its own conductivity", "about": "These values are gathered from the members' own records, and the series may have further members that aren't given here. A pair of members is compared in the methods that have both. The methods disagree on it if two put it in opposite orders, each by more than any stated margin, and it's otherwise too close to tell if one is within that margin. Signs are counted likewise. A percentage is null where the mean size is within the margin. Agreement between methods doesn't show that they're right.", "quantities": [{"quantity": "the thermal resistivity that 1e20 defects per cm³ add at 300 K, in m K/kW", "methods_and_checks": ["Each value is from VASP's force constants in that method, our T-matrix for one defect, and phono3py's Boltzmann equation, with our own sum over the three lowest branches. HSE06 and PBEsol take part of their force constants from r²SCAN, so the three aren't independent. Scattering by free carriers is left out, and for dopants that give them the measured added resistivity is typically four times r²SCAN's. For other impurities r²SCAN's is typically off by a factor of 1.6, either way. Both missed our pass mark of 1.5. Defects nearly always lower the conductivity, so the tally of signs says little here."], "members": [{"member": "3C-SiC", "r²SCAN": 3.5, "HSE06": 3.5, "PBEsol": 3.82}, {"member": "diamond", "note": "It's rough in HSE06 and PBEsol, for a reason that its own record gives.", "r²SCAN": 2.1, "HSE06": 1.97, "PBEsol": 1.96}], "agreement": {"all methods": {"on_each_member's_sign": {"agree": 2, "disagree": 0}, "on_each_pair's_order": {"agree": 1, "disagree": 0}}, "HSE06 against r²SCAN": {"on_each_member's_sign": {"agree": 2, "disagree": 0}, "on_each_pair's_order": {"agree": 1, "disagree": 0}, "mean_difference": -0.065, "mean_absolute_difference_as_percent_of_the_mean_size": 2.3, "mean_absolute_difference_in_changes_between_members_as_percent_of_their_mean_size": 9.3}, "PBEsol against r²SCAN": {"on_each_member's_sign": {"agree": 2, "disagree": 0}, "on_each_pair's_order": {"agree": 1, "disagree": 0}, "mean_difference": 0.09, "mean_absolute_difference_as_percent_of_the_mean_size": 8.2, "mean_absolute_difference_in_changes_between_members_as_percent_of_their_mean_size": 32.9}}}, {"quantity": "the fall in the conductivity, as a mean over directions, at 300 K with 1e20 defects per cm³, in per cent", "methods_and_checks": ["Each value is from VASP's force constants in that method, our T-matrix for one defect, and phono3py's Boltzmann equation, with our own sum over the three lowest branches. HSE06 and PBEsol take part of their force constants from r²SCAN, so the three aren't independent. Scattering by free carriers is left out, and for dopants that give them the measured added resistivity is typically four times r²SCAN's. For other impurities r²SCAN's is typically off by a factor of 1.6, either way. Both missed our pass mark of 1.5. Defects nearly always lower the conductivity, so the tally of signs says little here."], "members": [{"member": "3C-SiC", "r²SCAN": 62.5, "HSE06": 64.4, "PBEsol": 63.9}, {"member": "diamond", "note": "It's rough in HSE06 and PBEsol, for a reason that its own record gives.", "r²SCAN": 82.5, "HSE06": 83.2, "PBEsol": 81.3}], "agreement": {"margin": 1.0, "all methods": {"on_each_member's_sign": {"agree": 2, "disagree": 0}, "on_each_pair's_order": {"agree": 1, "disagree": 0}}, "HSE06 against r²SCAN": {"on_each_member's_sign": {"agree": 2, "disagree": 0}, "on_each_pair's_order": {"agree": 1, "disagree": 0}, "mean_difference": 1.3, "mean_absolute_difference_as_percent_of_the_mean_size": 1.8, "mean_absolute_difference_in_changes_between_members_as_percent_of_their_mean_size": 6.0}, "PBEsol against r²SCAN": {"on_each_member's_sign": {"agree": 2, "disagree": 0}, "on_each_pair's_order": {"agree": 1, "disagree": 0}, "mean_difference": 0.1, "mean_absolute_difference_as_percent_of_the_mean_size": 1.8, "mean_absolute_difference_in_changes_between_members_as_percent_of_their_mean_size": 13.0}}}, {"quantity": "the guest's mean stiffness against being moved alone, as a change in per cent from that of the atom that it replaces", "methods_and_checks": ["Each value is from VASP's force constants in that method, our T-matrix for one defect, and phono3py's Boltzmann equation, with our own sum over the three lowest branches. HSE06 and PBEsol take part of their force constants from r²SCAN, so the three aren't independent. Scattering by free carriers is left out, and for dopants that give them the measured added resistivity is typically four times r²SCAN's. For other impurities r²SCAN's is typically off by a factor of 1.6, either way. Both missed our pass mark of 1.5."], "members": [{"member": "3C-SiC", "r²SCAN": -47.0, "HSE06": -48.0, "PBEsol": -48.0}, {"member": "diamond", "note": "It's rough in HSE06 and PBEsol, for a reason that its own record gives.", "r²SCAN": -22.0, "HSE06": -20.0, "PBEsol": -29.0}], "agreement": {"margin": 2.0, "all methods": {"on_each_member's_sign": {"agree": 2, "disagree": 0}, "on_each_pair's_order": {"agree": 1, "disagree": 0}}, "HSE06 against r²SCAN": {"on_each_member's_sign": {"agree": 2, "disagree": 0}, "on_each_pair's_order": {"agree": 1, "disagree": 0}, "mean_difference": 0.5, "mean_absolute_difference_as_percent_of_the_mean_size": 4.3, "mean_absolute_difference_in_changes_between_members_as_percent_of_their_mean_size": 12.0}, "PBEsol against r²SCAN": {"on_each_member's_sign": {"agree": 2, "disagree": 0}, "on_each_pair's_order": {"agree": 1, "disagree": 0}, "mean_difference": -4.0, "mean_absolute_difference_as_percent_of_the_mean_size": 11.6, "mean_absolute_difference_in_changes_between_members_as_percent_of_their_mean_size": 24.0}}}]}